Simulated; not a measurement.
{"formula": "BaSr2", "space_group": "Immm", "property": "plasma frequency and Fermi velocity", "method": {"name": "r²SCAN", "program": "The DFT code and BoltzTraP2 26.3.1", "known_error": "In our tests on 28 metals, its plasma frequencies missed the measured ones by 13% in the median and were mostly too high, most of all in the magnets Fe and FeSn, at 1.7 and 2.6 times the measured."}, "notes": ["BoltzTraP2 interpolated the bands from 3596 irreducible k-points. The sums over the Fermi surface are at 300 K, without spin–orbit coupling, averaged over magnetic domains. The plasma frequency is Drude's, unscreened. All electrons are taken to have one mean free path λ, which isn't calculated. Correlations that make electrons heavier are left out.", "These are the figures of the magnetic order that is given, and can change much with that order."], "caution": "The crystal's structure or ground state is in some doubt; see the notes after the results.", "values": {"plasma_frequency_eV": 1.68, "rms_fermi_velocity_1e5_m_per_s": 2.38, "resistivity_times_mean_free_path_1e-16_ohm_m2": 44.9, "lowest_plasma_frequency_eV": 1.46, "highest_plasma_frequency_eV": 1.94, "resistivity_times_mean_free_path_along_best_axis_1e-16_ohm_m2": 35.3, "resistivity_times_mean_free_path_along_worst_axis_1e-16_ohm_m2": 56.1}, "structure": {"cell": {"a": 4.37, "b": 6.321, "c": 13.098}, "sites": [["Ba", "2a", 0, 0, 0], ["Sr", "4i", 0, 0, 0.3318]], "relaxed_in": "r²SCAN", "starting_structure": "a calculated one from the Alexandria database"}, "ground_state": {"method": "r²SCAN", "program": "dft", "energy_above_hull_meV_per_atom": 14, "magnetic_order": "antiferromagnetic"}, "notes_on_the_results": {"notes": ["The plasma frequency is 1.94 eV along c, 1.59 along a and 1.46 along b, with a root mean square of 1.68. On their own k-mesh, these sums have 1.15 states per eV and atom at the Fermi level.", "The resistivity times λ is 35.3 × 10⁻¹⁶ Ω m² along c, 48.5 along a and 56.1 along b, with a harmonic mean of 44.9.", "The remaining notes are on the crystal's structure and ground state.", "Another structure of this formula, one built by analogy in space group C2/m, lies 10 meV per atom below the crystal.", "Only some starts reach its moments, and DFT often gives such a metal moments that the real one lacks, so this one's may not be real.", "In its magnetic order, a distortion strains the crystal by up to 0.4%, which is averaged out in the structure that is given."]}, "run_times": {"this_property": ["r²SCAN single point with band energies, 11 runs (6 atoms, 288 k-points, spin-polarised): from 27 s (bands at 168 k-points) to 63 s (bands at 1,199 k-points) on 16 vCPUs (AMD EPYC), summing to 8.2 min.", "BoltzTraP2, band interpolation and Boltzmann transport, 4 runs (6 atoms): from 3 s (14 bands, 64 irreducible k-points) to 9 s (16 bands, 1,171 irreducible k-points) on 4 vCPUs (AMD EPYC), summing to 18 s.", "BoltzTraP2, band interpolation and Boltzmann transport (6 atoms, 16 bands, 3,596 irreducible k-points): 41 s on 32 vCPUs (AMD EPYC).", "Together these used 2.6 vCPU-hours."]}}